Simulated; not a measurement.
{"formula": "Ba2NbSbO6", "space_group": "Pmmn", "property": "dielectric response", "method": {"name": "r²SCAN perturbation theory, at 0 K", "program": "dft"}, "notes": ["The indices and the reflectance, at normal incidence, hold well below the gap and above the vibrations, and the polarisability is by Clausius and Mossotti's relation. A single permittivity is a mean over directions, and the single index and the reflectance follow from the mean electronic permittivity. The principal indices are listed lowest first, and the birefringence is their spread.", "Tensors have x along a and y in the plane of a and b, and a Born tensor is that of the atom at its site's listed position, with a row for each direction of the field. An element's sites are numbered in the structure's order.", "The listed frequencies are harmonic, at Γ and transverse, with each degenerate set given once, and a negative one is imaginary. Stability away from Γ wasn't calculated.", "The values leave out spin–orbit coupling.", "The remaining notes are on the crystal's structure and ground state.", "The gap in r²SCAN is typically 20 to 30% too narrow, by our tests."], "structure": {"origin_choice": 2, "cell": {"a": 6.048, "b": 8.28, "c": 6.477}, "sites": [["Ba", "4e", 0.25, 0.5066, 0.2396], ["Nb", "2a", 0.25, 0.25, 0.769], ["Sb", "2b", 0.25, 0.75, 0.7797], ["O", "4e", 0.25, 0.0149, 0.8211], ["O", "4f", 0.0164, 0.25, 0.5835], ["O", "4f", 0.5004, 0.25, 0.0215]], "relaxed_in": "r²SCAN", "starting_structure": "a calculated one from the Alexandria database"}, "values": {"static_permittivity": null, "electronic_permittivity": 4.75, "ionic_permittivity": null, "refractive_index": 2.18, "principal_refractive_indices": [2.06, 2.177, 2.297], "birefringence": 0.237, "reflectance_below_the_gap": 0.138, "electronic_polarisability_Å3_per_formula_unit": 21.5, "static_permittivity_tensor": null, "electronic_permittivity_tensor": [[4.74, 0, 0], [0, 5.28, 0], [0, 0, 4.24]], "born_charges_e": [{"site": "Ba", "mean": 2.78, "tensor": [[2.93, 0, 0], [0, 2.72, 0.23], [0, -0.01, 2.69]]}, {"site": "Nb", "mean": 6.61, "tensor": [[7.07, 0, 0], [0, 7.54, 0], [0, 0, 5.21]]}, {"site": "Sb", "mean": 4.16, "tensor": [[3.36, 0, 0], [0, 5.52, 0], [0, 0, 3.58]]}, {"site": "O1", "mean": -3.03, "tensor": [[-1.53, 0, 0], [0, -5.95, 0.01], [0, 0.31, -1.61]]}, {"site": "O2", "mean": -2.54, "tensor": [[-3.35, 0, -1.61], [0, -1.47, 0], [-1.17, 0, -2.8]]}, {"site": "O3", "mean": -2.59, "tensor": [[-3.26, 0, -1.73], [0, -1.83, 0], [-1.2, 0, -2.68]]}], "infrared_active_frequencies_cm-1": [-69, 12, 87, 91, 98, 103, 126, 148, 158, 207, 219, 224, 248, 303, 332, 337, 377, 456, 521, 587, 656, 687, 800], "permittivity_that_each_adds": null, "other_optical_frequencies_cm-1": [-101, -89, -35, 60, 62, 64, 78, 82, 85, 93, 100, 113, 118, 124, 153, 161, 188, 189, 224, 257, 268, 291, 304, 305, 313, 353, 374, 381, 468, 521, 557, 623, 659, 802], "highest_polar_longitudinal_frequency_cm-1": 809}, "ground_state": {"method": "r²SCAN", "program": "dft", "energy_above_hull_meV_per_atom": 90, "magnetic_order": "none"}, "notes_on_the_results": {"notes": ["The static permittivity is too unsure to count as a result. A vibration at Γ is imaginary, at 101i cm⁻¹, so in r²SCAN the crystal would distort, unless zero-point motion or heat holds it. The ions' response holds only at a minimum. Moving the atoms along the vibration at 101i cm⁻¹ would lower the space group to P2_1/m. From the electrons and the real vibrations alone, the static permittivity would be 32.7 along a, 1583 along b and 17.6 along c, with a mean of 544. That leaves out a polar vibration that came out imaginary or at zero, so a real crystal's value may be far higher for a field along that vibration's dipole.", "The lowest optical vibration's kinetic energy is 95% O, and the highest one's 97% O.", "By site, the lowest vibration's kinetic energy is 50% O3 and 45% O2.", "The structure's symmetry forbids piezoelectricity."], "on_the_method": {"known_error": "In our tests against measurements, in r²SCAN, electronic permittivities under 5, in transition metals' compounds, were typically 10% off (4 crystals)."}}, "run_times": {"this_property": ["r²SCAN DFPT Γ-point phonons, permittivity and Born charges with their ground state (20 atoms, 54 k-points, further k-points of its own for the field's response): 1.7 min on 16 vCPUs (Intel Xeon)."]}}